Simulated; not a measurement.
{"formula": "Ca2MnIr3Ge4", "space_group": "P-4m2", "property": "vacancy", "of": {"defect": "Ir vacancy", "site": ["Ir", "2g", 0, 0.5, 0.6273], "charge": 0}, "method": {"name": "r²SCAN supercell, relaxed in a fixed cell", "program": "dft", "known_error": "In 25 pure metals the vacancy's energy was 0.3 eV from the measured one on average and up to 1.1 eV off; no alloy or metallic compound was checked, and of magnetic compounds only two oxides, whose O vacancies were 0.3 and 0.9 eV too high."}, "notes": ["It is in an antiferromagnetic supercell of 60 atoms that repeats every 9.3 Å.", "In the compound the chemical potential of Ir is at most its element's, and wherever it is lower, the vacancy costs less by as much.", "An element's sites are numbered in the order in which the structure lists them.", "The values leave out spin–orbit coupling.", "The remaining notes are on the crystal's structure and ground state.", "r²SCAN can give a metal moments that are too large, or that the real one lacks, and can choose the wrong order."], "caution": "The crystal's structure or ground state is in some doubt; see the notes after the results.", "values": {"formation_energy_with_its_atom_put_in_its_element_eV": 1.08, "the_same_with_no_atom_moved_eV": 1.52, "element_as": "fcc Ir (space group Fm-3m)", "change_of_net_moment_muB": 0.0}, "structure": {"cell": {"a": 4.148, "c": 10.54}, "sites": [["Ca", "2g", 0, 0.5, 0.2518], ["Mn", "1a", 0, 0, 0], ["Ir", "1b", 0.5, 0.5, 0], ["Ir", "2g", 0, 0.5, 0.6273], ["Ge", "1c", 0.5, 0.5, 0.5], ["Ge", "1d", 0, 0, 0.5], ["Ge", "2g", 0, 0.5, 0.8624]], "relaxed_in": "r²SCAN", "starting_structure": "a calculated one from the Alexandria database"}, "ground_state": {"method": "r²SCAN", "program": "dft", "energy_above_hull_meV_per_atom": 71, "magnetic_order": "antiferromagnetic"}, "notes_on_the_results": {"notes": ["Of the sites that DFT relaxed, the cheapest is Ir2.", "Relaxing moves the nearest atoms: 5 Ge by between 0.24 Å inwards and 0.25 Å outwards.", "A learned potential (PET-OMat) gave DFT its first guesses, and found no other low minimum by pushing the atoms around this vacancy. Also relaxed: another Ir2, 0.02 eV higher (its largest move is Ge's 0.25 Å). A further site was relaxed only with that potential, which puts Ir1 higher, though it can misrank them.", "The remaining notes are on the crystal's structure and ground state.", "In its magnetic order, a distortion shifts atoms by up to 0.01 Å, which is averaged out in the structure that is given."]}, "run_times": {"this_property": ["The learned potential PET-OMat, relaxations of a supercell with a vacancy (59 atoms, 3 defect positions): 67 s on 16 vCPUs (AMD EPYC).", "r²SCAN relaxation in a fixed cell, 3 runs (16 k-points, spin-polarised): from 67 s (59 atoms, 6 steps) to 5.5 min (60 atoms, 7 steps) on 16 vCPUs, summing to 11 min.", "r²SCAN single point, 6 runs (spin-polarised): from 53 s (20 atoms, 48 k-points) to 18 min (59 atoms, 150 k-points) on 16 vCPUs, summing to 45 min.", "Together these used 15 vCPU-hours.", "Its runs, timed or not, include those on the perfect crystal, but not any shared ones behind its element's energy."]}}